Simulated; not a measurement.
{"title": "On bare monoclinic HfO₂(-111), CH₃COCl hands one Cl to one Hf atom, while the rest of it bonds to an O atom", "sort": "barrier of a ligand's transfer to an oxide", "process": "A model of a step in thermal atomic layer etching. Materials and reagents are varied systematically, so this pair needn't be a known or workable etch.", "equation": "O* + CH₃COCl → O–CO(CH₃)* + Cl*", "notation": "A star marks what is bound to the surface. Each gas is the one written molecule, though some would condense or form dimers, as those of Al and Ga do strongly.", "surface": "bare monoclinic HfO₂(-111). The reacting atom is one of the top Hf atoms, chosen for its low coordination. It starts with 6 O as neighbours. Only paths that hand the ligand to that atom were searched.", "series": [{"series": "On oxides, CH₃COCl hands one Cl to a metal atom, while the rest of it bonds to an O atom", "what_changes": "the surface", "here": "bare monoclinic HfO₂(-111)"}, {"series": "On bare monoclinic HfO₂(-111), a reagent hands one Cl to one Hf atom, while the rest of it bonds to an O atom", "what_changes": "the reagent", "here": "CH₃COCl"}, {"series": "On bare monoclinic HfO₂(-111), a compound of C hands one Cl to one Hf atom, while the rest of it bonds to an O atom", "what_changes": "the ligands that stay", "here": "CH₃COCl"}], "method": {"slab": "The slab was cut from the bulk crystal, with 3 trilayers, of which the lowest is held. Its back is bare and relaxed. For this record DFT relaxed all but the 36 held atoms of the slab's 108 (Hf₃₆O₇₂), in a periodic cell of 11.87 by 12.09 Å at 114° (1.31 nm²) that is 25 Å high.", "dft": "Plane-wave PAW DFT, with a cutoff of 540 eV (around which the plane waves fade out), the Γ point alone, Gaussian smearing of 0.02 eV and a dipole correction. Each gas is one molecule in a box, at the same cutoff. Structures were converged on r²SCAN+rVV10's own forces, to 0.03 eV/Å unless a doubt says otherwise, by our optimiser, in which a learned potential only chooses the next point. Each energy is then a single point with a search for lower electronic states, magnetic ones included. The values in HSE06-D3(BJ), rev-vdW-DF2, RPBE and ωB97M-V are such single points on r²SCAN+rVV10's structures, and not those methods' own minima or saddles. RPBE has no dispersion term, so can put a state that dispersion binds, as it does a large adsorbed molecule, far too high.", "search": "Paths were searched with the potential PET-MAD (PET-MAD-S 1.6, learned from r²SCAN without spin), with D3(BJ) added. From 8 choices of reacting atoms it relaxed 221 poses with the bonds half made, tried to climb from 34 of them to saddles, and drove the bonds from 20 other starts, and found 13 paths, repeats included. The choices were of these sorts: C goes to a bridging O of the same Hf atom; C goes to a bridging O that isn't bonded to that Hf atom. One of the lowest paths was then tried in DFT. A lower path, or another reaction altogether, may exist. Any barrier between the gas and the path's start wasn't searched for in DFT.", "zero_point_terms": "They are harmonic, from the vibrations of 15 atoms at and around the reacting bonds, with all the others held."}, "known_errors": ["This sort of step hasn't been checked against measurements on surfaces.", "A search with twice the effort and another seed led DFT to a highest saddle or a product over 0.1 eV lower in 8 of 28 repeated cases (by up to 1.19 eV), and to another sort of outcome in 3. On bare oxides alone, it found a lower one in 4 of 7. A finer k-mesh changed 14 cases' energies by 0.003 eV on average (0.4% of their mean size), and by at most 0.01.", "Molecules and crystals passed our check of the changes between like cases, against measured or tabulated enthalpies, which include the vibrations that these energies lack. r²SCAN+rVV10's mean errors, with their shares of the enthalpies' mean size, were 0.17 eV (5%) for 19 sublimations of halides, 0.10 eV (9%) for 13 gaseous dimers and adducts, 0.31 eV (33%) for 9 gas reactions that each exchange two to four F for Cl (half of it from InF₃ alone) and 0.33 eV (35%) for 4 reactions that form gaseous acetylacetonates. In the first two groups its values mostly lie above the enthalpies. On r²SCAN+rVV10's structures the four shares were 4, 8, 50 and 52% in HSE06-D3(BJ); 11, 10, 39 and 46% in rev-vdW-DF2; 43, 42, 41 and 53% in RPBE; 4, 5, 35 and 24% in ωB97M-V.", "Energies are electronic ones, extrapolated to no smearing, with no zero-point, thermal or entropy terms and no spin–orbit coupling. They hold for this slab and coverage, and the slab's size wasn't varied for this case.", "Products in which the halogen has also taken the site of one of the surface's O weren't sought, so the series leave out the few that turned up. "], "reacting_bonds": {"site_and_mechanism": "C goes to a bridging O of the same Hf atom", "bonds_to_form": ["Cl111–Hf99", "C109–O106"], "bonds_to_break": ["C109–Cl111"], "bonds_free_to_break_or_stay": ["O106–Hf99"]}, "outcome": "No barrier was found along this path. DFT followed it downhill to the reacted state. It starts 0.30 eV below the reactants apart, with the gas's nearest atom 3.2 Å from one of the surface's. That took a rough scan of the bonds' lengths out of a shallow minimum, which rose by no more than 0.01 eV. The gas can also stay whole, as the adsorbed complex, and the barrier from that is unknown.", "values": [{"quantity": "barrier from the path's start to its end", "definition": "No saddle was found, in r²SCAN+rVV10. The other methods didn't test that.", "eV": {"r²SCAN+rVV10": 0.0}}, {"quantity": "adsorption energy", "definition": "The energy of the adsorbed complex less that of the reactants apart. It's negative where the gas binds, before it reacts. Only places near the reacting sites were searched.", "eV": {"r²SCAN+rVV10": -1.17, "HSE06-D3(BJ)": -1.09, "rev-vdW-DF2": -0.93, "RPBE": 0.11, "ωB97M-V": -1.21}, "agreement": "The slab's 4 methods with dispersion agree on the sign, and span 0.28 eV, or 24% of r²SCAN+rVV10's value. RPBE, without dispersion, has the opposite sign to r²SCAN+rVV10.", "zero_point_term_to_add_eV": {"r²SCAN+rVV10": 0.04}}, {"quantity": "reaction energy", "definition": "The energy of the path's end less that of the reactants apart. It's negative where the step releases energy. The product is the minimum in which this path ends, and may not be the lowest.", "eV": {"r²SCAN+rVV10": -2.99, "HSE06-D3(BJ)": -3.06, "rev-vdW-DF2": -2.53, "RPBE": -1.38, "ωB97M-V": -3.14}, "agreement": "The slab's 4 methods with dispersion agree on the sign, and span 0.61 eV, or 20% of r²SCAN+rVV10's value. RPBE, without dispersion, has the same sign as r²SCAN+rVV10.", "zero_point_term_to_add_eV": {"r²SCAN+rVV10": 0.09}}], "notes": ["A separate search over sites and conformers found no product of this equation alone that lies more than 0.05 eV below this path's."], "states": {"about": "All of these are r²SCAN+rVV10's, unless a key names another method. An atom's number is its place in the cell, and a bonded neighbour is any atom within about 1.3 times the sum of the covalent radii, which at a saddle can be a mere contact. Energies count from the surface before the step, with any arriving gas far away. Stiff vibrations are the harmonic ones above 1300 cm⁻¹, of the atoms around the reacting bonds alone. A slab's gap and edges are those of the whole thin slab at its k-points, surface states and underside included, so they aren't the material's own. Where a molecule has no bound empty level, its LUMO is a state of its box. The dipole is the whole cell's, and is positive where its positive end is on top.", "in_order": [{"state": "the surface before the step", "is": "a minimum", "lengths_Å": {"O106–Hf99": 1.97}, "bonded_neighbours_Å": {"Hf99": "O106 1.97, O75 1.99, O96 2.11, O78 2.24, O102 2.26, O105 2.26", "O106": "Hf82 1.97, Hf99 1.97"}, "bader_charges_e": {"Hf99": 2.69, "O106": -1.25}, "gap_eV": {"r²SCAN+rVV10": 4.56, "HSE06-D3(BJ)": 5.67}, "band_edges_from_the_vacuum_eV": {"r²SCAN+rVV10": {"highest_filled": -6.86, "lowest_empty": -2.3}, "HSE06-D3(BJ)": {"highest_filled": -7.54, "lowest_empty": -1.87}}, "dipole_e_Å": 0.0}, {"state": "the arriving gas", "is": "a molecule of C₂H₃OCl", "lengths_Å": {"C109–Cl111": 1.81}, "stiff_vibrations_per_cm": [1376, 1458, 1460, 1877, 3052, 3125, 3157], "bonded_neighbours_Å": {"C109": "O110 1.18, C112 1.49, Cl111 1.81", "Cl111": "C109 1.81"}, "bader_charges_e": {"C109": 1.24, "Cl111": -0.28}, "homo_lumo_gap_eV": {"r²SCAN+rVV10": 5.43, "HSE06-D3(BJ)": 6.7}}, {"state": "the adsorbed complex", "is": "a minimum off the path, the lowest that was found with the gas whole, which may lie at another site", "energy_eV": -1.17, "lengths_Å": {"C109–Cl111": 1.79, "O110–Hf88": 2.4, "Cl111–Hf93": 2.99}, "stiff_vibrations_per_cm": [1356, 1446, 1456, 1765, 2948, 3104, 3170], "bonded_neighbours_Å": {"Hf88": "O96 2.04, O77 2.11, O79 2.12, O67 2.14, O101 2.15, O86 2.17, O110 2.40", "Hf93": "O72 2.01, O86 2.07, O105 2.09, O96 2.15, O81 2.21, O100 2.24, Cl111 2.99", "C109": "O110 1.20, C112 1.47, Cl111 1.79", "O110": "C109 1.20, Hf88 2.40", "Cl111": "C109 1.79, Hf93 2.99"}, "bader_charges_e": {"Hf88": 2.72, "Hf93": 2.69, "C109": 1.18, "O110": -1.24, "Cl111": -0.23, "sum over the atoms from the gas": 0.01}, "gap_eV": {"r²SCAN+rVV10": 3.0, "HSE06-D3(BJ)": 4.16}, "dipole_e_Å": 0.64, "other_bonds_since_the_reactants": "Hf88–O110 and Hf93–Cl111 formed"}, {"state": "the path's start", "is": "no minimum, but the point from which DFT's free relaxation began, as the potential's search placed it", "energy_eV": -0.3, "lengths_Å": {"Cl111–Hf99": 3.97, "C109–O106": 3.29, "C109–Cl111": 1.83, "O106–Hf99": 1.97}}, {"state": "the path's end", "is": "a minimum", "energy_eV": -2.99, "lengths_Å": {"Cl111–Hf99": 2.45, "C109–O106": 1.31, "C109–Cl111": 3.25, "O106–Hf99": 2.36}, "stiff_vibrations_per_cm": [1326, 1395, 1449, 1468, 1600, 3040, 3112, 3167], "bonded_neighbours_Å": {"Hf99": "O96 2.05, O78 2.10, O75 2.13, O105 2.18, O102 2.28, O106 2.36, Cl111 2.45", "O106": "C109 1.31, Hf82 2.18, Hf99 2.36", "C109": "O110 1.24, O106 1.31, C112 1.48", "Cl111": "Hf99 2.45"}, "bader_charges_e": {"Hf99": 2.7, "O106": -1.32, "C109": 1.66, "Cl111": -0.7, "sum over the atoms from the gas": -0.11}, "gap_eV": {"r²SCAN+rVV10": 4.35, "HSE06-D3(BJ)": 5.41}, "dipole_e_Å": -0.08, "other_bonds_since_the_reactants": "Hf88–O110 formed"}]}, "structures": {"about": "Positions in Å of the reacting groups and the atoms that hold them, with the vacuum along +z. The minima and saddles are r²SCAN+rVV10's. The slab is periodic in its plane, so two bonded atoms may be printed a cell apart.", "the path's start": "O75 -0.27 2.69 12.30; O78 -3.04 3.56 12.63; Hf82 1.41 1.77 13.35; Hf88 2.00 5.67 13.34; O96 0.09 5.13 13.83; Hf99 -1.19 3.46 13.91; O102 -2.40 1.58 14.23; O105 -2.34 5.35 14.33; O106 0.34 2.58 14.79; C109 0.42 2.49 18.08; O110 1.40 3.13 18.14; Cl111 -1.20 3.32 17.87; C112 0.25 1.01 18.20; H113 -0.24 0.64 17.30; H114 1.23 0.54 18.33; H115 -0.39 0.78 19.05", "the path's end": "O75 -0.28 2.53 12.41; O78 -3.02 3.56 12.66; Hf82 1.51 1.69 13.18; Hf88 1.97 5.60 13.45; O96 -0.04 5.07 13.58; Hf99 -1.36 3.55 13.94; O102 -2.37 1.50 14.11; O105 -2.38 5.45 14.23; O106 0.67 2.78 14.88; C109 1.31 3.52 15.75; O110 1.79 4.62 15.45; Cl111 -1.89 3.48 16.34; C112 1.46 2.95 17.11; H113 0.48 2.64 17.48; H114 2.08 2.06 17.03; H115 1.92 3.67 17.78"}, "run_times": ["search for a molecule's low forms with the learned potential OrbMol-v2 (7 atoms): 15 s on 8 vCPUs (AMD EPYC).", "search for the step's paths with the learned potential PET-MAD and D3(BJ) (115 atoms): 3,874 s on 16 vCPUs (Intel Xeon).", "r²SCAN+rVV10 relaxation, with the learned potential PET-MAD choosing the steps, 8 runs (108 to 115 atoms): 37 to 607 s each on 16 vCPUs (AMD EPYC, Intel Xeon).", "r²SCAN+rVV10 single point, with a search for lower electronic states, 10 runs (108 to 115 atoms): 82 to 383 s each on 16 vCPUs (AMD EPYC, AMD EPYC 9755, Intel Xeon).", "r²SCAN+rVV10 relaxation of a molecule in the DFT code, with the learned potential PET-MAD choosing the steps (7 atoms): 32 s on 8 vCPUs (AMD EPYC).", "r²SCAN+rVV10 single point of a molecule in the DFT code, with a search for lower electronic states (7 atoms): 34 s on 8 vCPUs (AMD EPYC).", "r²SCAN+rVV10 search for saddles and their ends in the DFT code, with the learned potential PET-MAD choosing the steps (115 atoms): 684 s on 16 vCPUs (Intel Xeon).", "search for the lowest product with the learned potential PET-MAD and D3(BJ) (115 atoms): 501 s on 16 vCPUs (AMD EPYC).", "rev-vdW-DF2 single point of a molecule in the DFT code, with a search for lower electronic states (7 atoms): 28 s on 8 vCPUs (AMD EPYC).", "RPBE single point of a molecule in the DFT code, with a search for lower electronic states (7 atoms): 12 s on 8 vCPUs (AMD EPYC).", "HSE06-D3(BJ) single point of a molecule in the DFT code, with a search for lower electronic states (7 atoms): 30 s on 8 vCPUs (AMD EPYC).", "ωB97M-V single point of a molecule in the DFT code, with a search for lower electronic states (7 atoms): 135 s on 8 vCPUs (AMD EPYC).", "rev-vdW-DF2 single point, with a search for lower electronic states (108 atoms): 42 s on 16 vCPUs (AMD EPYC).", "RPBE single point, with a search for lower electronic states (108 atoms): 46 s on 16 vCPUs (AMD EPYC).", "HSE06-D3(BJ) single point, with a search for lower electronic states (108 atoms): 19 s on one H200.", "ωB97M-V single point, with a search for lower electronic states (108 atoms): 47 s on one H200.", "rev-vdW-DF2 single points on 2 structures in the DFT code, with a search for lower electronic states (115 atoms): 115 s on 16 vCPUs (AMD EPYC).", "RPBE single points on 2 structures in the DFT code, with a search for lower electronic states (115 atoms): 125 s on 16 vCPUs (Intel Xeon).", "HSE06-D3(BJ) single points on 2 structures in the DFT code, with a search for lower electronic states (115 atoms): 42 s on one H100.", "ωB97M-V single points on 2 structures in the DFT code, with a search for lower electronic states (115 atoms): 111 s on one H100.", "r²SCAN+rVV10 force constants by finite differences in the DFT code, 3 runs (108 to 115 atoms): 482 to 1,362 s each on 16 vCPUs (AMD EPYC, Intel Xeon).", "r²SCAN+rVV10 force constants by finite differences in the DFT code (7 atoms): 194 s on 8 vCPUs (AMD EPYC)."]}